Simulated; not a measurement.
{"formula": "NbRhGa2", "space_group": "P4/mmm", "property": "plasma frequency and Fermi velocity", "method": {"name": "r²SCAN", "program": "The DFT code and BoltzTraP2 26.3.1", "known_error": "In our tests on 28 metals, its plasma frequencies missed the measured ones by 13% in the median and were mostly too high, most of all in the magnets Fe and FeSn, at 1.7 and 2.6 times the measured."}, "notes": ["BoltzTraP2 interpolated the bands from 312 irreducible k-points. The sums over the Fermi surface are at 300 K, without spin–orbit coupling. The plasma frequency is Drude's, unscreened. All electrons are taken to have one mean free path λ, which isn't calculated. Correlations that make electrons heavier are left out."], "structure": {"cell": {"a": 2.964, "c": 6.8}, "sites": [["Nb", "1a", 0, 0, 0], ["Rh", "1b", 0, 0, 0.5], ["Ga", "2h", 0.5, 0.5, 0.2778]], "relaxed_in": "r²SCAN", "starting_structure": "a calculated one from the Alexandria database"}, "values": {"plasma_frequency_eV": 5.03, "rms_fermi_velocity_1e5_m_per_s": 5.98, "resistivity_times_mean_free_path_1e-16_ohm_m2": 12.8, "lowest_plasma_frequency_eV": 4.86, "highest_plasma_frequency_eV": 5.11, "resistivity_times_mean_free_path_along_best_axis_1e-16_ohm_m2": 12.6, "resistivity_times_mean_free_path_along_worst_axis_1e-16_ohm_m2": 13.2}, "ground_state": {"method": "r²SCAN", "program": "dft", "energy_above_hull_meV_per_atom": 72, "magnetic_order": "none"}, "notes_on_the_results": {"notes": ["The plasma frequency is 5.11 eV in the ab plane and 4.86 along c, with a root mean square of 5.03. On their own k-mesh, these sums have 0.40 states per eV and atom at the Fermi level.", "The resistivity times λ is 12.6 × 10⁻¹⁶ Ω m² in the ab plane and 13.2 along c, with a harmonic mean of 12.8."]}, "run_times": {"this_property": ["r²SCAN single point with band energies, 3 runs (4 atoms, 726 k-points): from 11 s (bands at 126 k-points) to 21 s (bands at 320 k-points) on 4 vCPUs, summing to 45 s.", "BoltzTraP2, band interpolation and Boltzmann transport, 2 runs (4 atoms, 4 bands): 9 s (126 irreducible k-points) and 9 s (312 irreducible k-points) on 4 vCPUs (AMD EPYC).", "Together these used 4.2 vCPU-minutes."]}}